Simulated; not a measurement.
{"formula": "Sn2VF6", "space_group": "C2/c", "property": "effective masses", "method": {"name": "r²SCAN+U without spin–orbit coupling or phonons, as the bare bands' conductivity masses, averaged over each edge's carriers at 300 K", "program": "The DFT code and BoltzTraP2 26.3.1"}, "notes": ["A carrier's mass is the harmonic mean over directions.", "The distance to the next band is the least at one k-point, among the states within 0.1 eV of the edge.", "Spin–orbit coupling on its heavy atoms can change the masses markedly.", "The moments are held in their order, which a real crystal may have lost at 300 K. Another order, even of nearly the same energy, can halve or double a heavy mass.", "Values are capped at 50 mₑ. A heavier mass is only rough, and the interpolation's noise can make it far too light.", "These masses can depend strongly on the U, and with the same U two codes differed by a quarter in one of our tests. Real carriers in such a crystal may hop as small polarons, which are left out.", "Coordinates of k are in the reciprocal axes of the conventional cell.", "The remaining notes are on the crystal's structure and ground state.", "In our tests on five chlorides and bromides, the gap in r²SCAN with a U was up to 1.5 eV too narrow. We have tested no fluoride, whose gap may be several eV too narrow.", "r²SCAN+U can choose the wrong magnetic order, or give one to a crystal that really has none."], "caution": "Some of these results are doubtful; see the notes after them.", "values": {"electron_mass_mₑ": 1.3, "electron_masses_by_direction_mₑ": {"at 2° from c": 0.93, "along b": 1.4, "at 2° from the normal to the bc plane": 1.7}, "electron_density_of_states_mass_mₑ": 1.9, "effective_density_of_conduction_states_at_300_K_per_cm3": 6.5e+19, "conduction_bottom_at": "near k = (0.01, 0, −0.4)", "distance_to_the_next_conduction_band_of_its_spin_eV": 0.02, "hole_mass_mₑ": "over 50", "hole_masses_by_direction_mₑ": {"at 5° from the normal to the ab plane": 41, "at 5° from a": "over 50", "along b": "over 50"}, "hole_density_of_states_mass_mₑ": 33, "effective_density_of_valence_states_at_300_K_per_cm3": 4.7e+21, "valence_top_at": "zone-boundary point k = (0, 1, 0)", "distance_to_the_next_valence_band_of_its_spin_eV": 0.01}, "structure": {"cell": {"a": 9.274, "b": 11.608, "c": 5.293, "beta": 102.8}, "sites": [["Sn", "8f", 0.1512, 0.1218, 0.0961], ["V", "4e", 0, 0.4238, 0.25], ["F", "8f", 0.1083, 0.1507, 0.4618], ["F", "8f", 0.1252, 0.4436, 0.6267], ["F", "8f", 0.1365, 0.3044, 0.097]], "relaxed_in": "r²SCAN+U (U = 1 eV on V)", "starting_structure": "a calculated one from the Alexandria database"}, "ground_state": {"method": "r²SCAN+U", "program": "dft", "energy_above_hull_meV_per_atom": 88, "magnetic_order": "antiferromagnetic"}, "notes_on_the_results": {"notes": ["Holes, whose edge lies at the zone-boundary point k = (0, 1, 0): 41.3 mₑ at 5° from the normal to the ab plane, 190 at 5° from a and 560 along b, with a harmonic mean of 96. Their density-of-states mass, with all bands and valleys, is 32.7 mₑ. At the edge's own wavevector, the next band of its spin lies 0.04 eV lower. Among the states within 0.1 eV of the edge, that vertical distance falls to about 0.01 eV.", "The remaining notes are on the crystal's structure and ground state.", "The crystal's relaxation moved far from the starting structure."], "on_the_method": {"known_error": "We have no test on magnets or on bands as narrow as its holes', whose masses depend strongly on the functional and the U, and whose real carriers often hop as small polarons."}}, "run_times": {"this_property": ["r²SCAN+U single point with band energies, 7 runs (18 atoms, 144 k-points, spin-polarised): from 31 s (bands at 31 k-points) to 2.0 min (bands at 288 k-points) on 16 vCPUs (AMD EPYC), summing to 8.7 min.", "BoltzTraP2, band interpolation and Boltzmann transport (18 atoms, 10 bands, 606 irreducible k-points): 32 s on 4 vCPUs (AMD EPYC).", "Together these used 2.4 vCPU-hours."]}}